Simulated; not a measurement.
{"formula": "Ba3Ga3NbSi2O14", "space_group": "P321", "property": "electronic permittivity and Born charges", "method": {"name": "HSE06 perturbation theory, with the ions held, on the structure from r²SCAN", "program": "dft", "known_error": "In our tests of HSE06 on 19 crystals without moments, the electronic permittivity was typically 2% from the measured one, and at worst 35% too low."}, "notes": ["Those differ slightly, which adds to the error of any difference between the runs, and can by itself fail a check.", "The indices and the reflectance, at normal incidence, hold well below the gap and above the vibrations, and the polarisability is by Clausius and Mossotti's relation. A single permittivity is a mean over directions, and the single index and the reflectance follow from the mean electronic permittivity. The principal indices are listed lowest first, and the birefringence is their spread.", "Tensors have x along a and y in the plane of a and b, and a Born tensor is that of the atom at its site's listed position, with a row for each direction of the field. An element's sites are numbered in the structure's order.", "The structure's stability wasn't tested in HSE06.", "The remaining notes are on the crystal's structure and ground state.", "In a wide-gap oxide of Ti, V, Nb, Ta, Mo or W, the gap in r²SCAN is typically 0 to 15% below the measured edge of absorption, by our tests."], "caution": "Some of these results are doubtful; see the notes after them.", "structure": {"cell": {"a": 8.537, "c": 5.2}, "sites": [["Ba", "3e", 0.4305, 0, 0], ["Ga", "3f", 0.7438, 0, 0.5], ["Nb", "1a", 0, 0, 0], ["Si", "2d", "1/3", "2/3", 0.4805], ["O", "2d", "1/3", "2/3", 0.7872], ["O", "6g", 0.1096, 0.8925, 0.7737], ["O", "6g", 0.1758, 0.701, 0.3549]], "relaxed_in": "r²SCAN", "starting_structure": "a calculated one from the Materials Project"}, "values": {"electronic_permittivity": 3.24, "refractive_index": 1.8, "principal_refractive_indices": [1.784, 1.784, 1.831], "birefringence": 0.047, "reflectance_below_the_gap": 0.082, "electronic_polarisability_Å3_per_formula_unit": 33.5, "electronic_permittivity_tensor": [[3.18, 0, 0], [0, 3.18, 0], [0, 0, 3.35]], "born_charges_e": [{"site": "Ba", "mean": 2.7, "tensor": [[2.99, 0, 0], [0, 2.69, -0.05], [0, -0.09, 2.43]]}, {"site": "Ga", "mean": 3.05, "tensor": [[3.22, 0, 0], [0, 2.53, 0.31], [0, -0.34, 3.41]]}, {"site": "Nb", "mean": 6.24, "tensor": [[5.71, 0, 0], [0, 5.71, 0], [0, 0, 7.3]]}, {"site": "Si", "mean": 3.18, "tensor": [[3.23, 0.01, 0], [-0.01, 3.23, 0], [0, 0, 3.08]]}, {"site": "O1", "mean": -1.94, "tensor": [[-1.79, 0.03, 0], [-0.03, -1.79, 0], [0, 0, -2.25]]}, {"site": "O2", "mean": -2.29, "tensor": [[-2.37, 0.51, 0.62], [0.48, -1.83, -0.84], [0.68, -0.93, -2.68]]}, {"site": "O3", "mean": -2.04, "tensor": [[-2.8, 0.27, -0.11], [0.33, -1.59, -0.09], [-0.11, -0.09, -1.73]]}]}, "ground_state": {"method": "r²SCAN", "program": "dft", "energy_above_hull_meV_per_atom": 0, "magnetic_order": "none"}, "notes_on_the_results": {"notes": ["The field's k-mesh was a little too coarse. So HSE06's response is corrected by two thirds of the change that r²SCAN shows from that mesh to a converged one, since HSE06's electronic permittivity changed by about that share in our tests. Uncorrected, the mean electronic permittivity is 3.22."]}, "run_times": {"this_property": ["HSE06 single point (23 atoms, 9 k-points): 17 s on 16 vCPUs (AMD EPYC).", "HSE06 DFPT permittivity and Born charges with their ground state (23 atoms, 9 k-points): 5.5 min on 16 vCPUs (AMD EPYC).", "r²SCAN DFPT permittivity and Born charges with their ground state (23 atoms, 9 k-points): 96 s on 4 vCPUs (AMD EPYC).", "r²SCAN DFPT permittivity and Born charges with their ground state (23 atoms, 36 k-points, 36-point k-mesh for the density and further k-points of its own for the field's response): 52 s on 4 vCPUs (AMD EPYC 9R45).", "Together these used 1.7 vCPU-hours."]}}